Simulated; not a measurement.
{"formula": "NaGdRhH6", "space_group": "F-43m", "property": "plasma frequency and Fermi velocity", "method": {"name": "r²SCAN", "program": "The DFT code and BoltzTraP2 26.3.1", "known_error": "In our tests on 28 metals, its plasma frequencies missed the measured ones by 13% in the median and were mostly too high, most of all in the magnets Fe and FeSn, at 1.7 and 2.6 times the measured."}, "notes": ["BoltzTraP2 interpolated the bands from 126 irreducible k-points. The sums over the Fermi surface are at 300 K, without spin–orbit coupling. The plasma frequency is Drude's, unscreened. All electrons are taken to have one mean free path λ, which isn't calculated. Correlations that make electrons heavier are left out.", "These are the figures of the magnetic order that is given, and can change much with that order.", "The remaining notes are on the crystal's structure and ground state.", "r²SCAN can choose the wrong magnetic order in a metal."], "caution": "The crystal's structure or ground state is in some doubt; see the notes after the results.", "values": {"plasma_frequency_eV": 2.8, "rms_fermi_velocity_1e5_m_per_s": 4.11, "resistivity_times_mean_free_path_1e-16_ohm_m2": 26.2}, "structure": {"cell": {"a": 7.068}, "sites": [["Na", "4a", 0, 0, 0], ["Gd", "4b", 0.5, 0.5, 0.5], ["Rh", "4c", 0.25, 0.25, 0.25], ["H", "24g", 0.01, 0.25, 0.25]], "relaxed_in": "r²SCAN", "starting_structure": "a calculated one, made by putting other elements into a structure from the Materials Project or the Crystallography Open Database and relaxing it with the learned potential PET-OMat"}, "ground_state": {"method": "r²SCAN", "program": "dft", "energy_above_hull_meV_per_atom": 2, "magnetic_order": "antiferromagnetic", "kind_of_order_is_decided_in_this_method": false}, "notes_on_the_results": {"notes": ["On their own k-mesh, these sums have 0.17 states per eV and atom at the Fermi level.", "The remaining notes are on the crystal's structure and ground state.", "The magnetic order is undecided, since the lowest states are too close to rank with confidence."]}, "run_times": {"this_property": ["r²SCAN single point with band energies, 3 runs (18 atoms, 512 k-points, spin-polarised): from 23 s (bands at 126 k-points) to 90 s (bands at 320 k-points) on 16 vCPUs (Intel Xeon), summing to 2.5 min.", "BoltzTraP2, band interpolation and Boltzmann transport, 2 runs (18 atoms, 10 bands): 4 s (126 irreducible k-points) and 5 s (54 irreducible k-points) on 4 vCPUs (AMD EPYC).", "Together these used 40 vCPU-minutes."]}}